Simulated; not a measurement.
{"material": "NbIr on AlGaN₂(0001)", "family": "contacts to nitride semiconductors", "design": {"semiconductor": "AlGaN2", "face": "(0001)", "contact": "NbIr"}, "name": "NbIr on AlGaN₂(0001)", "semiconductor": "AlGaN2", "semiconductor_face": "(0001)", "contact": "NbIr", "contact_structure": "relaxed from COD 2310164", "contact_space_group": "P4/mmm", "spin": "none, so any magnetic order is left out", "terminating_element": null, "segregated_element": null, "method": "Periodic cells of alternating semiconductor and contact, each with two interfaces and its own orientation of the contact, which takes the strain. The learned potential PET-MAD chose each cell's endings and arrangement. Our DFT code then relaxed all but the semiconductor's middle in r²SCAN (PAW, 480 eV). A barrier joins r²SCAN's Fermi level to the bulk's HSE06 band edges through the electrostatic potential in that middle, with spin–orbit coupling in the valence edge. It is the named face's, and the interface energy is the mean of that face's and the opposite one's. The interface energy is against the bulk semiconductor and the strained contact, whose strain energy is the learned potential's, at the chemical potentials given, which are in the middle of any range that is left free, and against the pure element for any added atoms. That with no reservoir has each cell at the potentials that favour it least, of those that the two crystals allow with the difference between the two mixed elements held as given. A relaxation has settled once its forces are under 0.12 eV/Å and the next step promises under 0.03 eV, or once they are under 0.35 eV/Å and two steps have gained under 0.03 eV.", "check_against_measurements": {"summary": "This method failed its comparison with measurements on such contacts. Against published electron barriers of 13 contacts on GaN and AlN, it was 1.16 eV off (root mean square), though studies of n-type and p-type layers differ by more than that among themselves. Within one study, the difference between two contacts was 1.00 eV off, which is worse than the 0.42 eV of predicting none. AlGaN₂, BN, most compounds and interface energies are unchecked. That comparison came before the search was made to favour stoichiometric faces, and a rerun of most of its cases was still worse than predicting none. The calculated gaps of GaN and AlN are 3.15 and 5.61 eV, against a measured 3.43 (Liu et al., MRS Proceedings) and 6.02 (Physical Review B 82, 075208, 2010). So these values are this method's, and aren't known to be a real contact's.", "properties": {}}, "notes": ["across this face the ordered alloy is a stack of pure planes, and each face is tried with only three of its four endings, so which parent compound's layer the contact meets, and a surplus of up to a plane, needn't be a preference", "on this polar face the barrier is rough, as the potential's slope in the semiconductor's middle is followed in a straight line to the face", "every interface is clean and at 0 K; the search lets the outer 3 to 4 Å of each crystal mix, which for a reactive metal can take up most or all of the contact, as that may be only 11 Å thick", "the search is short and can miss the lowest arrangement, and the barriers have no image lowering or band bending", "the k-mesh is shifted to leave out the zone's centre, so states at a band's very edge aren't sampled; a negative barrier means that the Fermi level lies in the band, and its size is rough", "VASP supplied the band edges' small steps from the k-mesh to the true extrema, and the spin–orbit shift", "the two mixed elements' chemical potentials differ as the energies of formation of AlN and GaN do, or as nearly as the contact allows", "in choosing the cells, any more or less N than a stoichiometric face has was priced at whichever end of the semiconductor's range of chemical potentials favours it least", "AlGaN₂ is an ordered crystal, which stands for the alloy with equal parts", "the search could add or remove outer atoms, so the element that meets the contact needn't be the one that usually ends this face"], "caution": "Some of these results are doubtful; see the notes after them.", "electron_barrier_eV": 1.7, "hole_barrier_eV": 2.48, "hse06_band_gap_eV": 4.18, "interface_energy_J_per_m2": 1.17, "interface_energy_with_no_reservoir_J_per_m2": 1.92, "values_are": "means over the cells", "cells_without_a_result": 0, "barrier_standard_error_eV": 0.29, "barrier_standard_error_is": "from these cells' scatter", "chemical_potentials_against_the_elements_eV": {"Al": -2.6, "Ga": -0.65, "N": -0.65, "Nb": -0.59, "Ir": -0.59}, "cells": [{"contact_face": "(100)", "contact_strains_percent": [-4.8, -5.2], "area_angstrom2": 60.0, "formula": "Al28Ga29Ir24N62Nb30", "electron_barrier_eV": 1.53, "hole_barrier_eV": 2.66, "interface_energy_J_per_m2": 0.59, "rough_electron_barrier_at_the_opposite_face_eV": 1.03, "k_mesh": [6, 2, 1], "largest_force_eV_per_angstrom": 0.089, "relaxation_settled": true, "thickest_mixed_layer_angstrom": 0.0, "contact_atoms": 54, "contact_atoms_over_3.6_angstrom_from_the_semiconductors": 35, "structure_from_the_learned_potential": {"lattice_angstrom": [[0.0, 5.448, 0.0], [-11.009, -2.724, 0.0], [2.663, -1.093, 36.403]], "species": ["Nb", "Nb", "Nb", "Nb", "Nb", "Nb", "Ir", "Ir", "Ir", "Ir", "Ir", "Ir", "Nb", "Nb", "Nb", "Nb", "Nb", "Nb", "N", "N", "N", "N", "N", "N", "N", "Ga", "Ga", "Ga", "Ga", "Ga", "Ga", "Ga", "N", "N", "N", "N", "N", "N", "N", "Al", "Al", "Al", "Al", "Al", "Al", "Al", "N", "N", "N", "N", "N", "N", "N", "Ga", "Ga", "Ga", "Ga", "Ga", "Ga", "Ga", "N", "N", "N", "N", "N", "N", "N", "Al", "Al", "Al", "Al", "Al", "Al", "Al", "N", "N", "N", "N", "N", "N", "N", "Ga", "Ga", "Ga", "Ga", "Ga", "Ga", "Ga", "N", "N", "N", "N", "N", "N", "N", "Al", "Al", "Al", "Al", "Al", "Al", "Al", "N", "N", "N", "N", "N", "N", "N", "Ga", "Ga", "Ga", "Ga", "Ga", "Ga", "Ga", "Al", "N", "N", "N", "N", "N", "N", "N", "Al", "Al", "Al", "Al", "Al", "Al", "N", "N", "N", "N", "N", "N", "Nb", "Nb", "Nb", "Ga", "Nb", "Nb", "Nb", "Ir", "Ir", "Ir", "Ir", "Ir", "Ir", "Nb", "Nb", "Nb", "Nb", "Nb", "Nb", "Ir", "Ir", "Ir", "Ir", "Ir", "Ir", "Nb", "Nb", "Nb", "Nb", "Nb", "Nb", "Ir", "Ir", "Ir", "Ir", "Ir", "Ir"], "cartesian_positions_angstrom": [[-9.041, 0.164, -15.884], [-5.889, 0.124, -15.517], [-1.968, 2.872, -15.683], [-1.956, 0.146, -15.612], [-5.923, 2.847, -15.497], [-9.031, 2.89, -15.918], [-3.86, 1.514, -14.034], [-7.744, 1.549, -13.804], [-3.869, 4.231, -14.046], [0.07, 4.274, -14.228], [0.06, 1.513, -14.216], [-7.742, -1.213, -13.794], [-9.517, 0.167, -12.482], [-5.842, 0.177, -12.549], [-1.786, 2.876, -12.736], [-2.13, 0.138, -12.584], [-5.55, 2.895, -12.516], [-9.603, 2.877, -12.252], [-7.965, 2.718, -10.525], [-10.953, 2.715, -10.576], [-4.785, 2.733, -10.557], [-3.058, 0.009, -10.619], [-1.571, 2.716, -10.617], [-6.265, -0.002, -10.515], [-9.436, -0.02, -10.422], [-7.837, -0.95, -9.848], [-0.034, 1.79, -9.848], [-4.644, -0.896, -9.888], [-3.18, 1.818, -9.936], [-1.52, 4.516, -9.863], [-6.378, 1.825, -9.844], [-9.425, 1.771, -9.7], [-3.15, 1.822, -7.969], [-4.698, -0.899, -7.944], [-7.854, -0.908, -7.894], [-0.014, 1.807, -7.907], [-1.562, 4.536, -7.929], [-6.302, 1.822, -7.91], [-9.446, 1.808, -7.814], [-1.586, 2.72, -7.323], [-6.281, 0.001, -7.321], [-3.139, 0.011, -7.336], [-4.715, 2.729, -7.34], [-9.437, -0.025, -7.286], [-7.856, 2.733, -7.277], [-0.015, 0.002, -7.279], [-9.44, -0.009, -5.418], [-6.285, 0.001, -5.442], [-7.86, 2.724, -5.413], [-3.145, 0.005, -5.456], [-4.716, 2.727, -5.456], [-0.01, 0.001, -5.416], [-1.58, 2.726, -5.446], [-11.018, -0.905, -4.744], [-7.857, -0.905, -4.745], [-9.438, 1.814, -4.747], [-4.714, -0.907, -4.759], [-6.282, 1.816, -4.752], [-1.582, 4.539, -4.75], [-3.15, 1.817, -4.756], [-11.009, -0.908, -2.798], [-7.864, -0.908, -2.798], [-9.436, 1.816, -2.798], [-4.718, -0.908, -2.798], [-6.291, 1.816, -2.798], [-1.573, 4.54, -2.798], [-3.145, 1.816, -2.798], [-9.436, 0.0, -2.226], [-6.291, 0.0, -2.226], [-7.864, 2.724, -2.226], [-3.145, 0.0, -2.226], [-4.718, 2.724, -2.226], [0.0, 0.0, -2.226], [-1.573, 2.724, -2.226], [-9.436, 0.0, -0.334], [-6.291, 0.0, -0.334], [-7.864, 2.724, -0.334], [-3.145, 0.0, -0.334], [-4.718, 2.724, -0.334], [0.0, 0.0, -0.334], [-1.573, 2.724, -0.334], [-11.009, -0.908, 0.334], [-7.864, -0.908, 0.334], [-9.436, 1.816, 0.334], [-4.718, -0.908, 0.334], [-6.291, 1.816, 0.334], [-1.573, 4.54, 0.334], [-3.145, 1.816, 0.334], [-11.009, -0.908, 2.3], [-7.864, -0.908, 2.3], [-9.436, 1.816, 2.3], [-4.718, -0.908, 2.3], [-6.291, 1.816, 2.3], [-1.573, 4.54, 2.3], [-3.145, 1.816, 2.3], [-9.436, 0.0, 2.872], [-6.291, 0.0, 2.872], [-7.864, 2.724, 2.872], [-3.145, 0.0, 2.872], [-4.718, 2.724, 2.872], [0.0, 0.0, 2.872], [-1.573, 2.724, 2.872], [-9.452, -0.009, 4.762], [-6.271, -0.007, 4.771], [-7.861, 2.728, 4.864], [-3.153, 0.001, 4.782], [-4.698, 2.734, 4.769], [-0.028, 0.005, 4.773], [-1.572, 2.727, 4.79], [-11.02, -0.914, 5.436], [-7.862, -0.842, 5.382], [-9.497, 1.795, 5.362], [-4.702, -0.918, 5.454], [-6.224, 1.797, 5.379], [-1.594, 4.541, 5.439], [-3.142, 1.811, 5.433], [-7.862, 2.728, 7.409], [-9.442, 1.806, 7.352], [-3.167, 1.809, 7.401], [-6.275, 1.81, 7.381], [-7.864, -0.881, 7.403], [-1.582, 4.54, 7.434], [-10.996, -0.918, 7.418], [-4.716, -0.92, 7.436], [-1.595, 2.703, 7.94], [-10.993, 2.703, 7.967], [-3.156, 0.02, 8.009], [-6.277, 0.009, 7.988], [-4.717, 2.708, 8.031], [-9.44, 0.024, 7.994], [-1.601, 2.626, 9.815], [-10.912, 2.623, 9.846], [-3.188, 0.074, 9.936], [-4.787, 2.669, 9.918], [-6.264, 0.044, 9.849], [-9.442, 0.097, 9.867], [-0.035, 1.81, 10.661], [-1.615, 4.552, 10.745], [-4.7, -0.933, 10.816], [-7.871, -0.695, 10.683], [-6.107, 1.728, 11.162], [-3.081, 1.928, 11.29], [-9.644, 1.725, 11.335], [-7.832, 3.15, 12.514], [-0.774, 3.129, 12.846], [-0.835, 0.426, 12.836], [-4.92, 0.425, 13.062], [-4.86, 3.163, 13.127], [-7.88, 0.413, 12.936], [-9.783, -0.968, 14.116], [-2.765, 4.48, 14.189], [-2.791, 1.767, 14.298], [-9.826, 1.781, 14.274], [-6.618, 1.827, 14.768], [-6.598, -0.944, 14.803], [-8.597, 3.144, 16.284], [-0.718, 0.409, 15.718], [-4.559, 0.406, 16.005], [-8.601, 0.4, 16.275], [-0.701, 3.121, 15.704], [-4.539, 3.142, 16.033], [-10.478, -0.951, 17.788], [-2.527, 1.771, 17.357], [-6.521, 1.768, 17.622], [-10.474, 1.772, 17.793], [-2.524, 4.496, 17.32], [-6.521, -0.956, 17.648], [-8.436, 3.135, 19.223], [-1.35, 0.403, 19.436], [-4.428, 0.407, 18.887], [-8.436, 0.42, 19.214], [-1.352, 3.132, 19.431], [-4.429, 3.131, 18.899]]}, "structure_relaxed_in_r2scan": {"lattice_angstrom": [[0.0, 5.448, 0.0], [-11.009, -2.724, 0.0], [2.542, -1.128, 36.302]], "species": ["Nb", "Nb", "Nb", "Nb", "Nb", "Nb", "Ir", "Ir", "Ir", "Ir", "Ir", "Ir", "Nb", "Nb", "Nb", "Nb", "Nb", "Nb", "N", "N", "N", "N", "N", "N", "N", "Ga", "Ga", "Ga", "Ga", "Ga", "Ga", "Ga", "N", "N", "N", "N", "N", "N", "N", "Al", "Al", "Al", "Al", "Al", "Al", "Al", "N", "N", "N", "N", "N", "N", "N", "Ga", "Ga", "Ga", "Ga", "Ga", "Ga", "Ga", "N", "N", "N", "N", "N", "N", "N", "Al", "Al", "Al", "Al", "Al", "Al", "Al", "N", "N", "N", "N", "N", "N", "N", "Ga", "Ga", "Ga", "Ga", "Ga", "Ga", "Ga", "N", "N", "N", "N", "N", "N", "N", "Al", "Al", "Al", "Al", "Al", "Al", "Al", "N", "N", "N", "N", "N", "N", "N", "Ga", "Ga", "Ga", "Ga", "Ga", "Ga", "Ga", "Al", "N", "N", "N", "N", "N", "N", "N", "Al", "Al", "Al", "Al", "Al", "Al", "N", "N", "N", "N", "N", "N", "Nb", "Nb", "Nb", "Ga", "Nb", "Nb", "Nb", "Ir", "Ir", "Ir", "Ir", "Ir", "Ir", "Nb", "Nb", "Nb", "Nb", "Nb", "Nb", "Ir", "Ir", "Ir", "Ir", "Ir", "Ir", "Nb", "Nb", "Nb", "Nb", "Nb", "Nb", "Ir", "Ir", "Ir", "Ir", "Ir", "Ir"], "cartesian_positions_angstrom": [[-8.995, 0.166, -15.941], [-5.869, 0.172, -15.536], [-1.917, 2.884, -15.666], [-1.913, 0.162, -15.615], [-5.929, 2.896, -15.527], [-9.009, 2.89, -16.046], [-3.832, 1.504, -14.004], [-7.754, 1.555, -13.855], [-3.839, 4.242, -14.01], [0.139, 4.28, -14.23], [0.127, 1.505, -14.223], [-7.751, -1.227, -13.85], [-9.485, 0.167, -12.492], [-5.947, 0.128, -12.571], [-1.683, 2.86, -12.777], [-2.11, 0.134, -12.562], [-5.456, 2.847, -12.559], [-9.484, 2.879, -12.223], [-7.985, 2.72, -10.469], [-10.946, 2.717, -10.544], [-4.797, 2.735, -10.541], [-3.032, 0.007, -10.59], [-1.568, 2.72, -10.612], [-6.262, 0.004, -10.508], [-9.451, -0.007, -10.398], [-7.847, -0.932, -9.85], [-0.036, 1.786, -9.852], [-4.637, -0.888, -9.915], [-3.174, 1.83, -9.958], [-1.504, 4.513, -9.863], [-6.382, 1.833, -9.859], [-9.454, 1.769, -9.686], [-3.15, 1.825, -7.956], [-4.7, -0.898, -7.937], [-7.857, -0.905, -7.872], [-0.017, 1.805, -7.88], [-1.562, 4.533, -7.905], [-6.306, 1.821, -7.897], [-9.449, 1.81, -7.782], [-1.587, 2.719, -7.325], [-6.28, 0.002, -7.33], [-3.141, 0.012, -7.35], [-4.717, 2.73, -7.355], [-9.441, -0.024, -7.286], [-7.857, 2.732, -7.286], [-0.018, 0.001, -7.277], [-9.439, -0.011, -5.403], [-6.284, 0.001, -5.433], [-7.86, 2.724, -5.403], [-3.145, 0.006, -5.448], [-4.716, 2.728, -5.45], [-0.01, 0.001, -5.399], [-1.581, 2.725, -5.431], [-11.019, -0.906, -4.749], [-7.856, -0.906, -4.752], [-9.438, 1.813, -4.754], [-4.714, -0.908, -4.767], [-6.282, 1.816, -4.761], [-1.585, 4.539, -4.756], [-3.152, 1.816, -4.764], [-11.009, -0.908, -2.798], [-7.864, -0.908, -2.798], [-9.436, 1.816, -2.798], [-4.718, -0.908, -2.798], [-6.291, 1.816, -2.798], [-1.573, 4.54, -2.798], [-3.145, 1.816, -2.798], [-9.436, 0.0, -2.226], [-6.291, 0.0, -2.226], [-7.864, 2.724, -2.226], [-3.145, 0.0, -2.226], [-4.718, 2.724, -2.226], [0.0, 0.0, -2.226], [-1.573, 2.724, -2.226], [-9.436, 0.0, -0.334], [-6.291, 0.0, -0.334], [-7.864, 2.724, -0.334], [-3.145, 0.0, -0.334], [-4.718, 2.724, -0.334], [0.0, 0.0, -0.334], [-1.573, 2.724, -0.334], [-11.009, -0.908, 0.334], [-7.864, -0.908, 0.334], [-9.436, 1.816, 0.334], [-4.718, -0.908, 0.334], [-6.291, 1.816, 0.334], [-1.573, 4.54, 0.334], [-3.145, 1.816, 0.334], [-11.009, -0.908, 2.3], [-7.864, -0.908, 2.3], [-9.436, 1.816, 2.3], [-4.718, -0.908, 2.3], [-6.291, 1.816, 2.3], [-1.573, 4.54, 2.3], [-3.145, 1.816, 2.3], [-9.436, 0.0, 2.872], [-6.291, 0.0, 2.872], [-7.864, 2.724, 2.872], [-3.145, 0.0, 2.872], [-4.718, 2.724, 2.872], [0.0, 0.0, 2.872], [-1.573, 2.724, 2.872], [-9.43, -0.004, 4.758], [-6.284, -0.0, 4.768], [-7.857, 2.724, 4.755], [-3.144, -0.001, 4.765], [-4.72, 2.726, 4.764], [-0.001, -0.003, 4.764], [-1.576, 2.727, 4.771], [-11.005, -0.906, 5.416], [-7.856, -0.914, 5.424], [-9.425, 1.816, 5.41], [-4.711, -0.911, 5.442], [-6.29, 1.818, 5.434], [-1.576, 4.546, 5.437], [-3.155, 1.813, 5.43], [-7.864, 2.714, 8.0], [-9.418, 1.815, 7.359], [-3.161, 1.814, 7.387], [-6.293, 1.818, 7.396], [-7.858, -0.918, 7.383], [-1.572, 4.551, 7.417], [-11.003, -0.904, 7.374], [-4.704, -0.911, 7.404], [-1.587, 2.711, 7.928], [-10.973, 2.722, 7.934], [-3.153, 0.022, 8.007], [-6.282, -0.0, 7.962], [-4.723, 2.718, 8.004], [-9.425, 0.011, 7.947], [-1.607, 2.662, 9.8], [-10.875, 2.698, 9.811], [-3.159, 0.09, 9.924], [-4.784, 2.696, 9.886], [-6.274, -0.044, 9.826], [-9.405, 0.019, 9.82], [-0.067, 1.908, 10.704], [-1.545, 4.615, 10.739], [-4.677, -0.866, 10.84], [-7.867, -1.064, 10.422], [-6.183, 1.76, 10.986], [-3.135, 1.98, 11.245], [-9.445, 1.771, 11.03], [-7.79, 3.208, 12.577], [-0.817, 3.148, 12.854], [-0.857, 0.429, 12.824], [-4.986, 0.431, 13.029], [-4.944, 3.127, 13.084], [-7.916, 0.423, 12.749], [-9.803, -0.981, 14.06], [-2.866, 4.5, 14.026], [-2.857, 1.783, 14.159], [-9.786, 1.756, 14.121], [-6.713, 1.776, 14.719], [-6.69, -0.977, 14.822], [-8.729, 3.112, 16.218], [-0.715, 0.398, 15.636], [-4.571, 0.399, 15.9], [-8.715, 0.374, 16.202], [-0.751, 3.126, 15.629], [-4.593, 3.136, 15.92], [-10.576, -0.978, 17.744], [-2.576, 1.761, 17.225], [-6.594, 1.753, 17.475], [-10.584, 1.742, 17.708], [-2.559, 4.484, 17.2], [-6.594, -0.973, 17.585], [-8.529, 3.108, 19.121], [-1.437, 0.402, 19.373], [-4.477, 0.396, 18.757], [-8.532, 0.393, 19.118], [-1.447, 3.124, 19.37], [-4.475, 3.126, 18.754]]}}, {"contact_face": "(101)", "contact_strains_percent": [-2.0, -4.8], "area_angstrom2": 25.7, "formula": "Al12Ga15Ir11N28Nb12", "electron_barrier_eV": 2.55, "hole_barrier_eV": 1.64, "interface_energy_J_per_m2": 1.6, "rough_electron_barrier_at_the_opposite_face_eV": 1.62, "k_mesh": [6, 6, 1], "largest_force_eV_per_angstrom": 0.115, "relaxation_settled": true, "thickest_mixed_layer_angstrom": 0.2, "contact_atoms": 23, "contact_atoms_over_3.6_angstrom_from_the_semiconductors": 12, "structure_from_the_learned_potential": {"lattice_angstrom": [[0.0, 5.448, 0.0], [-4.718, -2.724, 0.0], [-2.285, 0.029, 37.566]], "species": ["Ir", "Ir", "Nb", "Nb", "N", "Nb", "Ir", "Nb", "N", "N", "N", "Ga", "Ga", "Ga", "N", "N", "N", "Al", "Al", "Al", "N", "N", "N", "Ga", "Ga", "Ga", "N", "N", "N", "Al", "Al", "Al", "N", "N", "N", "Ga", "Ga", "Ga", "N", "N", "N", "Al", "Al", "Al", "N", "N", "N", "Ga", "Ga", "Ga", "Al", "N", "N", "N", "Al", "Al", "N", "N", "Ga", "N", "Ga", "Ga", "Nb", "Ir", "Ir", "Nb", "Ir", "Ir", "Nb", "Nb", "Nb", "Nb", "Ir", "Ir", "Nb", "Nb", "Ir", "Ir"], "cartesian_positions_angstrom": [[-2.827, 0.167, -15.199], [-0.513, 1.482, -15.122], [-2.929, 2.872, -14.997], [-0.545, 4.168, -14.779], [-0.201, 3.67, -12.771], [-3.329, -0.236, -12.684], [-4.663, -2.406, -12.617], [-1.593, 2.327, -12.498], [-3.118, 0.001, -10.592], [-4.713, -2.719, -10.499], [-1.601, 2.704, -10.481], [-1.561, 4.544, -9.87], [-4.701, -0.914, -9.84], [-3.18, 1.796, -9.83], [-1.574, -0.906, -7.918], [-4.71, -0.904, -7.904], [-3.15, 1.807, -7.898], [-1.572, 2.726, -7.319], [-0.003, -0.001, -7.308], [-3.141, -0.004, -7.302], [-3.145, -0.001, -5.427], [-0.002, 0.001, -5.432], [-1.574, 2.725, -5.438], [-4.72, -0.907, -4.752], [-1.573, 4.539, -4.751], [-3.145, 1.818, -4.753], [-4.718, -0.908, -2.798], [-1.573, 4.54, -2.798], [-3.145, 1.816, -2.798], [-3.145, 0.0, -2.226], [0.0, 0.0, -2.226], [-1.573, 2.724, -2.226], [-3.145, 0.0, -0.334], [0.0, 0.0, -0.334], [-1.573, 2.724, -0.334], [-4.718, -0.908, 0.334], [-1.573, 4.54, 0.334], [-3.145, 1.816, 0.334], [-4.718, -0.908, 2.3], [-1.573, 4.54, 2.3], [-3.145, 1.816, 2.3], [-3.145, 0.0, 2.872], [0.0, 0.0, 2.872], [-1.573, 2.724, 2.872], [-3.148, 0.003, 4.774], [-0.0, 0.003, 4.767], [-1.574, 2.726, 4.764], [-4.726, -0.908, 5.429], [-1.57, 4.54, 5.426], [-3.144, 1.824, 5.428], [-1.573, 2.736, 7.987], [-1.565, -0.91, 7.393], [-0.012, 1.813, 7.401], [-3.139, 1.827, 7.396], [0.004, -0.004, 7.972], [-3.147, 0.0, 7.922], [0.018, -0.018, 9.885], [-3.152, -0.003, 9.789], [-3.108, 1.757, 10.546], [-1.572, 2.754, 9.922], [-4.688, -0.909, 10.58], [-1.602, -0.827, 10.563], [-2.116, 3.107, 13.05], [-2.187, 0.412, 12.981], [-4.523, -0.888, 13.1], [-4.544, 1.881, 13.048], [-3.087, 2.054, 15.345], [-0.721, 3.418, 15.405], [-3.091, -0.647, 15.392], [-0.756, 0.717, 15.378], [-4.598, 1.943, 17.774], [-2.23, 3.286, 17.763], [-4.582, -0.807, 17.761], [-2.233, 0.563, 17.757], [-3.684, 0.4, 20.101], [-1.353, 1.781, 20.112], [-3.712, 3.14, 20.215], [-1.361, 4.498, 20.17]]}, "structure_relaxed_in_r2scan": {"lattice_angstrom": [[0.0, 5.448, 0.0], [-4.718, -2.724, 0.0], [-2.447, 0.119, 37.544]], "species": ["Ir", "Ir", "Nb", "Nb", "N", "Nb", "Ir", "Nb", "N", "N", "N", "Ga", "Ga", "Ga", "N", "N", "N", "Al", "Al", "Al", "N", "N", "N", "Ga", "Ga", "Ga", "N", "N", "N", "Al", "Al", "Al", "N", "N", "N", "Ga", "Ga", "Ga", "N", "N", "N", "Al", "Al", "Al", "N", "N", "N", "Ga", "Ga", "Ga", "Al", "N", "N", "N", "Al", "Al", "N", "N", "Ga", "N", "Ga", "Ga", "Nb", "Ir", "Ir", "Nb", "Ir", "Ir", "Nb", "Nb", "Nb", "Nb", "Ir", "Ir", "Nb", "Nb", "Ir", "Ir"], "cartesian_positions_angstrom": [[-2.751, 0.259, -15.106], [-0.445, 1.534, -15.123], [-2.876, 2.971, -15.058], [-0.462, 4.198, -14.756], [-0.259, 3.68, -12.762], [-3.362, -0.204, -12.659], [-4.616, -2.396, -12.629], [-1.64, 2.315, -12.551], [-3.137, -0.002, -10.562], [-4.724, -2.721, -10.476], [-1.612, 2.696, -10.499], [-1.571, 4.538, -9.885], [-4.721, -0.922, -9.852], [-3.186, 1.803, -9.84], [-1.582, -0.913, -7.906], [-4.72, -0.905, -7.886], [-3.154, 1.805, -7.882], [-1.579, 2.723, -7.32], [-0.01, -0.004, -7.32], [-3.148, -0.007, -7.31], [-3.147, -0.004, -5.42], [-0.005, -0.002, -5.426], [-1.577, 2.723, -5.426], [-4.722, -0.91, -4.759], [-1.575, 4.537, -4.756], [-3.149, 1.814, -4.76], [-4.718, -0.908, -2.798], [-1.573, 4.54, -2.798], [-3.145, 1.816, -2.798], [-3.145, 0.0, -2.226], [0.0, 0.0, -2.226], [-1.573, 2.724, -2.226], [-3.145, 0.0, -0.334], [0.0, 0.0, -0.334], [-1.573, 2.724, -0.334], [-4.718, -0.908, 0.334], [-1.573, 4.54, 0.334], [-3.145, 1.816, 0.334], [-4.718, -0.908, 2.3], [-1.573, 4.54, 2.3], [-3.145, 1.816, 2.3], [-3.145, 0.0, 2.872], [0.0, 0.0, 2.872], [-1.573, 2.724, 2.872], [-3.149, 0.0, 4.765], [-0.002, 0.001, 4.759], [-1.574, 2.725, 4.755], [-4.727, -0.909, 5.433], [-1.572, 4.538, 5.429], [-3.145, 1.822, 5.429], [-1.58, 2.733, 7.994], [-1.572, -0.911, 7.381], [-0.016, 1.815, 7.389], [-3.144, 1.826, 7.382], [-0.001, -0.004, 7.973], [-3.151, 0.002, 7.936], [0.01, -0.008, 9.865], [-3.16, -0.0, 9.795], [-3.128, 1.771, 10.571], [-1.575, 2.749, 9.91], [-4.696, -0.912, 10.583], [-1.6, -0.834, 10.575], [-2.091, 3.101, 13.086], [-2.159, 0.411, 12.936], [-4.476, -0.876, 13.101], [-4.529, 1.884, 13.137], [-3.042, 1.997, 15.403], [-0.666, 3.38, 15.43], [-3.02, -0.71, 15.469], [-0.723, 0.713, 15.363], [-4.574, 1.91, 17.744], [-2.196, 3.233, 17.786], [-4.547, -0.843, 17.786], [-2.2, 0.527, 17.793], [-3.677, 0.407, 20.14], [-1.371, 1.849, 20.152], [-3.737, 3.165, 20.183], [-1.364, 4.536, 20.137]]}}, {"contact_face": "(001)", "contact_strains_percent": [-0.2, -6.8], "area_angstrom2": 68.5, "formula": "Al32Ga32Ir27N72Nb35", "electron_barrier_eV": 1.46, "hole_barrier_eV": 2.73, "interface_energy_J_per_m2": 0.87, "rough_electron_barrier_at_the_opposite_face_eV": 0.95, "k_mesh": [4, 4, 1], "largest_force_eV_per_angstrom": 0.03, "relaxation_settled": true, "thickest_mixed_layer_angstrom": 0.0, "contact_atoms": 62, "contact_atoms_over_3.6_angstrom_from_the_semiconductors": 36, "structure_from_the_learned_potential": {"lattice_angstrom": [[-6.291, 0.0, 0.0], [3.145, -10.896, 0.0], [3.186, -2.747, 35.537]], "species": ["Ir", "Ir", "Ir", "Ir", "Ir", "Ir", "Ir", "Ir", "Ir", "Nb", "Nb", "Nb", "Nb", "Nb", "Nb", "Nb", "Nb", "N", "N", "N", "N", "N", "N", "N", "N", "Ga", "Ga", "Ga", "Ga", "Ga", "Ga", "Ga", "Ga", "N", "N", "N", "N", "N", "N", "N", "N", "Al", "Al", "Al", "Al", "Al", "Al", "Al", "Al", "N", "N", "N", "N", "N", "N", "N", "N", "Ga", "Ga", "Ga", "Ga", "Ga", "Ga", "Ga", "Ga", "N", "N", "N", "N", "N", "N", "N", "N", "Al", "Al", "Al", "Al", "Al", "Al", "Al", "Al", "N", "N", "N", "N", "N", "N", "N", "N", "Ga", "Ga", "Ga", "Ga", "Ga", "Ga", "Ga", "Ga", "N", "N", "N", "N", "N", "N", "N", "N", "Al", "Al", "Al", "Al", "Al", "Al", "Al", "Al", "N", "N", "N", "N", "N", "N", "N", "N", "Ga", "Ga", "Ga", "Ga", "Ga", "Ga", "Ga", "Ga", "Al", "Al", "N", "N", "N", "N", "N", "N", "N", "N", "Al", "Al", "Al", "Al", "Al", "Al", "N", "N", "N", "N", "N", "N", "N", "N", "Nb", "Nb", "Nb", "Nb", "Nb", "Nb", "Nb", "Nb", "Nb", "Ir", "Ir", "Ir", "Ir", "Ir", "Ir", "Ir", "Ir", "Ir", "Nb", "Nb", "Nb", "Nb", "Nb", "Nb", "Nb", "Nb", "Nb", "Ir", "Ir", "Ir", "Ir", "Ir", "Ir", "Ir", "Ir", "Ir", "Nb", "Nb", "Nb", "Nb", "Nb", "Nb", "Nb", "Nb", "Nb"], "cartesian_positions_angstrom": [[-4.334, -6.276, -14.605], [-0.852, -1.408, -14.493], [-0.505, -7.446, -14.59], [0.554, -3.86, -14.483], [0.892, -9.853, -14.463], [-2.934, -8.616, -14.506], [-1.908, -5.103, -14.502], [-4.683, -0.185, -14.44], [-3.309, -2.632, -14.432], [1.514, -8.052, -12.644], [-0.03, -5.653, -12.653], [-3.67, -4.784, -12.606], [-1.167, -8.93, -12.598], [2.909, -10.614, -12.582], [-1.449, -3.101, -12.58], [-2.88, -0.576, -12.513], [-5.11, -2.24, -12.52], [-1.529, -8.206, -10.606], [-3.188, -5.411, -10.606], [-0.046, -5.449, -10.55], [1.616, -8.174, -10.528], [-6.27, -0.011, -10.5], [-1.589, -2.717, -10.5], [-3.118, -0.011, -10.492], [-4.739, -2.711, -10.498], [-1.624, -6.374, -9.933], [1.557, -6.346, -9.885], [-3.103, -9.066, -9.856], [-0.01, -3.651, -9.837], [0.051, -9.076, -9.834], [-3.158, -3.617, -9.824], [-1.532, -0.917, -9.799], [-4.699, -0.885, -9.799], [-1.592, -6.364, -7.962], [1.565, -6.354, -7.936], [-3.134, -9.078, -7.915], [0.01, -9.078, -7.905], [-0.006, -3.636, -7.903], [-3.151, -3.632, -7.896], [-1.564, -0.908, -7.877], [-4.711, -0.906, -7.876], [-0.015, -5.46, -7.334], [-3.152, -5.456, -7.324], [-1.568, -8.165, -7.32], [1.582, -8.165, -7.319], [-4.724, -2.729, -7.296], [-1.574, -2.73, -7.295], [-3.138, -10.887, -7.292], [0.008, -10.892, -7.291], [-1.571, -8.168, -5.443], [-3.148, -5.451, -5.446], [-4.722, -2.726, -5.426], [1.576, -8.168, -5.442], [-0.007, -5.453, -5.452], [-1.576, -2.726, -5.426], [-3.144, 0.004, -5.423], [0.001, 0.005, -5.424], [-3.143, -9.073, -4.75], [1.569, -6.354, -4.756], [-0.003, -3.638, -4.751], [0.002, -9.073, -4.751], [-1.576, -6.355, -4.753], [-3.148, -3.636, -4.75], [-4.718, -0.907, -4.746], [-1.571, -0.907, -4.746], [-3.145, -9.08, -2.798], [1.573, -6.356, -2.798], [0.0, -3.632, -2.798], [0.0, -9.08, -2.798], [-1.573, -6.356, -2.798], [-3.145, -3.632, -2.798], [-4.718, -0.908, -2.798], [-1.573, -0.908, -2.798], [-1.573, -8.172, -2.226], [-3.145, -5.448, -2.226], [-4.718, -2.724, -2.226], [1.573, -8.172, -2.226], [0.0, -5.448, -2.226], [-1.573, -2.724, -2.226], [-3.145, 0.0, -2.226], [0.0, 0.0, -2.226], [-1.573, -8.172, -0.334], [-3.145, -5.448, -0.334], [-4.718, -2.724, -0.334], [1.573, -8.172, -0.334], [0.0, -5.448, -0.334], [-1.573, -2.724, -0.334], [-3.145, 0.0, -0.334], [0.0, 0.0, -0.334], [-3.145, -9.08, 0.334], [1.573, -6.356, 0.334], [0.0, -3.632, 0.334], [0.0, -9.08, 0.334], [-1.573, -6.356, 0.334], [-3.145, -3.632, 0.334], [-4.718, -0.908, 0.334], [-1.573, -0.908, 0.334], [-3.145, -9.08, 2.3], [1.573, -6.356, 2.3], [0.0, -3.632, 2.3], [0.0, -9.08, 2.3], [-1.573, -6.356, 2.3], [-3.145, -3.632, 2.3], [-4.718, -0.908, 2.3], [-1.573, -0.908, 2.3], [-1.573, -8.172, 2.872], [-3.145, -5.448, 2.872], [-4.718, -2.724, 2.872], [1.573, -8.172, 2.872], [0.0, -5.448, 2.872], [-1.573, -2.724, 2.872], [-3.145, 0.0, 2.872], [0.0, 0.0, 2.872], [-1.558, -8.188, 4.771], [-3.135, -5.446, 4.847], [-4.732, -2.71, 4.776], [1.569, -8.171, 4.761], [-0.008, -5.44, 4.771], [-1.565, -2.723, 4.77], [-3.154, -0.022, 4.773], [-0.011, 0.015, 4.773], [-3.148, -9.064, 5.42], [1.539, -6.371, 5.387], [-0.001, -3.627, 5.436], [0.018, -9.112, 5.419], [-1.532, -6.397, 5.412], [-3.149, -3.576, 5.397], [-4.744, -0.889, 5.441], [-1.57, -0.908, 5.427], [-4.757, -2.684, 8.013], [-3.133, -5.452, 7.541], [-1.575, -0.937, 7.381], [-3.165, -9.019, 7.377], [0.051, -9.135, 7.37], [1.553, -6.332, 7.388], [-3.158, -3.604, 7.423], [0.005, -3.638, 7.405], [-4.786, -0.878, 7.431], [-1.548, -6.414, 7.457], [3.054, -10.814, 7.983], [-1.527, -8.309, 7.99], [-3.149, -0.07, 7.982], [1.546, -8.137, 7.989], [-1.553, -2.725, 8.014], [-0.003, -5.429, 8.033], [2.718, -10.411, 9.819], [-3.076, -0.48, 9.83], [-1.3, -8.92, 9.809], [1.321, -7.858, 9.865], [-1.448, -2.842, 9.892], [-0.058, -5.361, 9.922], [-3.872, -4.171, 10.77], [-2.569, -6.59, 10.721], [0.669, -9.646, 10.848], [-3.143, -8.575, 10.892], [-1.731, -10.821, 10.926], [-0.615, -7.272, 10.901], [0.477, -3.391, 10.865], [1.732, -6.051, 10.961], [-1.858, -4.665, 10.959], [-3.378, -2.212, 10.924], [-1.062, -1.049, 11.067], [-1.157, -9.033, 12.951], [-0.096, -5.339, 12.937], [-5.349, -1.734, 12.969], [1.259, -7.775, 12.965], [2.662, -10.15, 13.034], [-1.493, -2.971, 13.001], [-2.911, -0.519, 13.036], [-2.544, -6.6, 12.977], [-3.942, -4.157, 12.999], [-4.465, -5.957, 14.987], [-2.039, -4.785, 14.992], [0.429, -3.583, 14.989], [-3.067, -8.335, 15.015], [-0.635, -7.135, 14.981], [-1.702, -10.819, 15.009], [0.751, -9.568, 15.024], [-3.435, -2.382, 15.001], [-0.986, -1.153, 14.998], [-0.101, -5.358, 17.016], [-3.95, -4.16, 17.034], [-1.509, -2.955, 17.006], [1.291, -7.766, 17.002], [-2.551, -6.554, 17.023], [2.687, -10.221, 16.971], [-1.16, -8.984, 16.981], [-5.352, -1.759, 16.992], [-2.909, -0.537, 16.978], [-4.474, -5.984, 19.055], [-2.037, -4.728, 19.038], [0.423, -3.568, 19.035], [-3.06, -8.388, 18.957], [-0.632, -7.141, 19.002], [-1.706, -10.842, 18.949], [0.762, -9.611, 18.94], [-3.436, -2.322, 19.043], [-0.985, -1.172, 18.989]]}, "structure_relaxed_in_r2scan": {"lattice_angstrom": [[-6.291, 0.0, 0.0], [3.145, -10.896, 0.0], [3.156, -2.729, 35.517]], "species": ["Ir", "Ir", "Ir", "Ir", "Ir", "Ir", "Ir", "Ir", "Ir", "Nb", "Nb", "Nb", "Nb", "Nb", "Nb", "Nb", "Nb", "N", "N", "N", "N", "N", "N", "N", "N", "Ga", "Ga", "Ga", "Ga", "Ga", "Ga", "Ga", "Ga", "N", "N", "N", "N", "N", "N", "N", "N", "Al", "Al", "Al", "Al", "Al", "Al", "Al", "Al", "N", "N", "N", "N", "N", "N", "N", "N", "Ga", "Ga", "Ga", "Ga", "Ga", "Ga", "Ga", "Ga", "N", "N", "N", "N", "N", "N", "N", "N", "Al", "Al", "Al", "Al", "Al", "Al", "Al", "Al", "N", "N", "N", "N", "N", "N", "N", "N", "Ga", "Ga", "Ga", "Ga", "Ga", "Ga", "Ga", "Ga", "N", "N", "N", "N", "N", "N", "N", "N", "Al", "Al", "Al", "Al", "Al", "Al", "Al", "Al", "N", "N", "N", "N", "N", "N", "N", "N", "Ga", "Ga", "Ga", "Ga", "Ga", "Ga", "Ga", "Ga", "Al", "Al", "N", "N", "N", "N", "N", "N", "N", "N", "Al", "Al", "Al", "Al", "Al", "Al", "N", "N", "N", "N", "N", "N", "N", "N", "Nb", "Nb", "Nb", "Nb", "Nb", "Nb", "Nb", "Nb", "Nb", "Ir", "Ir", "Ir", "Ir", "Ir", "Ir", "Ir", "Ir", "Ir", "Nb", "Nb", "Nb", "Nb", "Nb", "Nb", "Nb", "Nb", "Nb", "Ir", "Ir", "Ir", "Ir", "Ir", "Ir", "Ir", "Ir", "Ir", "Nb", "Nb", "Nb", "Nb", "Nb", "Nb", "Nb", "Nb", "Nb"], "cartesian_positions_angstrom": [[-4.311, -6.266, -14.581], [-0.837, -1.399, -14.471], [-0.499, -7.409, -14.534], [0.569, -3.829, -14.541], [0.903, -9.848, -14.459], [-2.936, -8.618, -14.485], [-1.882, -5.071, -14.511], [-4.678, -0.184, -14.385], [-3.296, -2.622, -14.389], [1.516, -8.061, -12.647], [0.001, -5.545, -12.64], [-3.638, -4.816, -12.618], [-1.18, -8.877, -12.616], [2.911, -10.612, -12.566], [-1.421, -3.094, -12.574], [-2.862, -0.568, -12.52], [-5.107, -2.285, -12.494], [-1.533, -8.209, -10.588], [-3.184, -5.41, -10.586], [-0.037, -5.465, -10.52], [1.608, -8.158, -10.521], [-6.28, 0.011, -10.479], [-1.578, -2.734, -10.482], [-3.116, -0.021, -10.482], [-4.733, -2.694, -10.458], [-1.623, -6.378, -9.941], [1.559, -6.343, -9.888], [-3.114, -9.053, -9.864], [-0.004, -3.659, -9.847], [0.05, -9.078, -9.857], [-3.155, -3.62, -9.831], [-1.534, -0.924, -9.814], [-4.704, -0.873, -9.807], [-1.589, -6.363, -7.941], [1.568, -6.354, -7.911], [-3.138, -9.076, -7.896], [0.008, -9.08, -7.896], [-0.004, -3.638, -7.883], [-3.15, -3.633, -7.878], [-1.566, -0.912, -7.865], [-4.715, -0.902, -7.86], [-0.013, -5.459, -7.337], [-3.15, -5.455, -7.327], [-1.568, -8.166, -7.328], [1.579, -8.165, -7.324], [-4.724, -2.727, -7.306], [-1.573, -2.731, -7.302], [-3.142, -10.886, -7.301], [0.007, -10.891, -7.302], [-1.569, -8.169, -5.432], [-3.146, -5.45, -5.431], [-4.72, -2.724, -5.416], [1.575, -8.169, -5.43], [-0.005, -5.452, -5.437], [-1.574, -2.725, -5.415], [-3.143, 0.004, -5.415], [0.001, 0.005, -5.414], [-3.143, -9.074, -4.758], [1.57, -6.354, -4.763], [-0.002, -3.638, -4.759], [0.002, -9.075, -4.758], [-1.574, -6.356, -4.76], [-3.147, -3.635, -4.757], [-4.717, -0.907, -4.755], [-1.571, -0.907, -4.754], [-3.145, -9.08, -2.798], [1.573, -6.356, -2.798], [0.0, -3.632, -2.798], [0.0, -9.08, -2.798], [-1.573, -6.356, -2.798], [-3.145, -3.632, -2.798], [-4.718, -0.908, -2.798], [-1.573, -0.908, -2.798], [-1.573, -8.172, -2.226], [-3.145, -5.448, -2.226], [-4.718, -2.724, -2.226], [1.573, -8.172, -2.226], [0.0, -5.448, -2.226], [-1.573, -2.724, -2.226], [-3.145, 0.0, -2.226], [0.0, 0.0, -2.226], [-1.573, -8.172, -0.334], [-3.145, -5.448, -0.334], [-4.718, -2.724, -0.334], [1.573, -8.172, -0.334], [0.0, -5.448, -0.334], [-1.573, -2.724, -0.334], [-3.145, 0.0, -0.334], [0.0, 0.0, -0.334], [-3.145, -9.08, 0.334], [1.573, -6.356, 0.334], [0.0, -3.632, 0.334], [0.0, -9.08, 0.334], [-1.573, -6.356, 0.334], [-3.145, -3.632, 0.334], [-4.718, -0.908, 0.334], [-1.573, -0.908, 0.334], [-3.145, -9.08, 2.3], [1.573, -6.356, 2.3], [0.0, -3.632, 2.3], [0.0, -9.08, 2.3], [-1.573, -6.356, 2.3], [-3.145, -3.632, 2.3], [-4.718, -0.908, 2.3], [-1.573, -0.908, 2.3], [-1.573, -8.172, 2.872], [-3.145, -5.448, 2.872], [-4.718, -2.724, 2.872], [1.573, -8.172, 2.872], [0.0, -5.448, 2.872], [-1.573, -2.724, 2.872], [-3.145, 0.0, 2.872], [0.0, 0.0, 2.872], [-1.559, -8.179, 4.762], [-3.136, -5.447, 4.793], [-4.722, -2.717, 4.766], [1.572, -8.163, 4.751], [-0.005, -5.447, 4.765], [-1.57, -2.728, 4.76], [-3.149, -0.016, 4.756], [-0.005, 0.009, 4.759], [-3.149, -9.068, 5.422], [1.559, -6.358, 5.414], [0.002, -3.628, 5.442], [0.019, -9.104, 5.422], [-1.552, -6.38, 5.434], [-3.148, -3.604, 5.43], [-4.732, -0.897, 5.449], [-1.57, -0.912, 5.431], [-4.756, -2.683, 8.056], [-3.136, -5.453, 7.757], [-1.57, -0.932, 7.37], [-3.166, -9.031, 7.359], [0.049, -9.129, 7.359], [1.56, -6.333, 7.394], [-3.154, -3.621, 7.421], [-0.001, -3.639, 7.385], [-4.761, -0.878, 7.408], [-1.558, -6.408, 7.444], [3.085, -10.833, 7.973], [-1.533, -8.297, 7.973], [-3.139, -0.055, 7.995], [1.548, -8.15, 7.997], [-1.551, -2.721, 8.009], [-0.007, -5.424, 8.028], [2.814, -10.476, 9.789], [-3.054, -0.414, 9.842], [-1.34, -8.833, 9.775], [1.346, -7.871, 9.87], [-1.445, -2.821, 9.872], [-0.073, -5.365, 9.91], [-3.884, -4.162, 10.782], [-2.58, -6.555, 10.718], [0.672, -9.605, 10.951], [-3.116, -8.57, 10.885], [-1.726, -10.808, 10.909], [-0.629, -7.264, 10.894], [0.472, -3.356, 10.866], [1.739, -6.045, 10.942], [-1.861, -4.638, 10.933], [-3.417, -2.19, 10.9], [-1.111, -1.0, 11.054], [-1.181, -9.007, 12.944], [-0.112, -5.311, 12.933], [-5.366, -1.691, 12.913], [1.253, -7.726, 12.983], [2.652, -10.14, 13.009], [-1.51, -2.93, 12.975], [-2.936, -0.527, 13.04], [-2.56, -6.574, 12.955], [-3.958, -4.121, 12.986], [-4.481, -5.909, 14.98], [-2.042, -4.754, 14.938], [0.425, -3.532, 14.941], [-3.096, -8.318, 15.005], [-0.654, -7.119, 14.927], [-1.724, -10.797, 14.989], [0.728, -9.564, 14.963], [-3.439, -2.354, 14.999], [-0.99, -1.13, 14.978], [-0.126, -5.33, 16.984], [-3.967, -4.125, 16.998], [-1.52, -2.928, 16.994], [1.269, -7.756, 16.955], [-2.558, -6.526, 16.97], [2.657, -10.196, 16.96], [-1.166, -8.956, 16.953], [-5.373, -1.719, 16.978], [-2.924, -0.494, 16.949], [-4.472, -5.983, 18.992], [-2.086, -4.665, 19.01], [0.434, -3.578, 19.015], [-3.064, -8.357, 18.91], [-0.647, -7.09, 18.983], [-1.745, -10.798, 18.93], [0.75, -9.586, 18.941], [-3.468, -2.255, 19.013], [-0.992, -1.166, 18.998]]}}, {"contact_face": "(100)", "contact_strains_percent": [1.6, -4.8], "area_angstrom2": 42.8, "formula": "Al20Ga21Ir17N43Nb20", "electron_barrier_eV": 1.26, "hole_barrier_eV": 2.92, "interface_energy_J_per_m2": 1.61, "rough_electron_barrier_at_the_opposite_face_eV": 1.79, "k_mesh": [6, 4, 1], "largest_force_eV_per_angstrom": 0.057, "relaxation_settled": true, "thickest_mixed_layer_angstrom": 0.6, "contact_atoms": 37, "contact_atoms_over_3.6_angstrom_from_the_semiconductors": 22, "structure_from_the_learned_potential": {"lattice_angstrom": [[0.0, 5.448, 0.0], [-7.864, -2.724, 0.0], [1.888, 1.557, 35.573]], "species": ["Nb", "Nb", "Nb", "Nb", "Ir", "Ir", "Ir", "Ir", "Nb", "Nb", "Nb", "N", "Nb", "Ir", "N", "N", "N", "N", "Ga", "Ga", "Ga", "Ga", "Ga", "N", "N", "N", "N", "N", "Al", "Al", "Al", "Al", "Al", "N", "N", "N", "N", "N", "Ga", "Ga", "Ga", "Ga", "Ga", "N", "N", "N", "N", "N", "Al", "Al", "Al", "Al", "Al", "N", "N", "N", "N", "N", "Ga", "Ga", "Ga", "Ga", "Ga", "N", "N", "N", "N", "N", "Al", "Al", "Al", "Al", "Al", "N", "N", "N", "N", "N", "Ga", "Ga", "Ga", "Ga", "Ga", "N", "Al", "Al", "N", "N", "Al", "N", "Al", "N", "Al", "N", "N", "N", "Nb", "Nb", "Ga", "Nb", "Nb", "Ir", "Ir", "Ir", "Ir", "Nb", "Nb", "Nb", "Nb", "Ir", "Ir", "Ir", "Ir", "Nb", "Nb", "Nb", "Nb", "Ir", "Ir", "Ir", "Ir"], "cartesian_positions_angstrom": [[-3.756, 0.281, -15.639], [-3.775, 3.014, -15.621], [-7.79, -2.486, -15.619], [-7.787, 0.241, -15.553], [-5.782, -1.066, -14.353], [-5.732, 1.655, -14.214], [-1.872, 1.587, -14.207], [-1.868, 4.254, -14.023], [-7.719, -2.143, -12.624], [-3.63, 0.104, -12.54], [-4.215, 2.876, -12.434], [-5.609, -1.081, -12.36], [-6.896, 0.455, -12.153], [-1.581, 2.584, -11.774], [-7.748, 2.659, -10.639], [-3.23, -0.028, -10.535], [-4.703, 2.72, -10.412], [-6.318, 0.086, -10.234], [-1.568, 4.436, -10.066], [-3.054, 1.823, -9.882], [-0.12, 1.804, -9.871], [-4.754, -0.91, -9.763], [-6.255, 1.899, -9.696], [-1.564, 4.527, -8.014], [-3.129, 1.813, -7.918], [-0.029, 1.797, -7.916], [-4.711, -0.912, -7.842], [-6.292, 1.846, -7.802], [-3.121, -0.007, -7.342], [-6.303, -0.006, -7.314], [-1.576, 2.737, -7.331], [-0.032, -0.005, -7.31], [-4.695, 2.725, -7.273], [-6.3, -0.006, -5.429], [-3.134, 0.001, -5.45], [-4.708, 2.72, -5.403], [-0.017, 0.002, -5.43], [-1.574, 2.734, -5.445], [-7.87, -0.906, -4.754], [-4.714, -0.902, -4.76], [-6.297, 1.816, -4.759], [-1.578, 4.54, -4.748], [-3.135, 1.812, -4.752], [-7.864, -0.908, -2.798], [-4.718, -0.908, -2.798], [-6.291, 1.816, -2.798], [-1.573, 4.54, -2.798], [-3.145, 1.816, -2.798], [-6.291, 0.0, -2.226], [-3.145, 0.0, -2.226], [-4.718, 2.724, -2.226], [0.0, 0.0, -2.226], [-1.573, 2.724, -2.226], [-6.291, 0.0, -0.334], [-3.145, 0.0, -0.334], [-4.718, 2.724, -0.334], [0.0, 0.0, -0.334], [-1.573, 2.724, -0.334], [-7.864, -0.908, 0.334], [-4.718, -0.908, 0.334], [-6.291, 1.816, 0.334], [-1.573, 4.54, 0.334], [-3.145, 1.816, 0.334], [-7.864, -0.908, 2.3], [-4.718, -0.908, 2.3], [-6.291, 1.816, 2.3], [-1.573, 4.54, 2.3], [-3.145, 1.816, 2.3], [-6.291, 0.0, 2.872], [-3.145, 0.0, 2.872], [-4.718, 2.724, 2.872], [0.0, 0.0, 2.872], [-1.573, 2.724, 2.872], [-6.293, -0.002, 4.791], [-3.145, -0.003, 4.769], [-4.722, 2.725, 4.789], [-0.008, 0.011, 4.769], [-1.567, 2.725, 4.787], [-7.863, -0.913, 5.434], [-4.708, -0.901, 5.418], [-6.312, 1.822, 5.408], [-1.571, 4.55, 5.413], [-3.142, 1.807, 5.408], [-1.57, 4.555, 7.389], [-0.026, -0.012, 8.06], [-3.108, 0.0, 8.028], [-6.336, 1.827, 7.377], [-3.145, 1.797, 7.387], [-4.741, 2.69, 7.886], [-4.698, -0.902, 7.428], [-1.602, 2.751, 7.935], [-0.0, 1.811, 7.468], [-6.274, 0.032, 7.938], [-4.771, 2.609, 9.738], [-1.604, 2.856, 9.813], [-6.192, 0.049, 9.838], [-4.534, -0.995, 10.469], [-0.005, 1.884, 10.527], [-3.067, 1.738, 10.657], [-1.656, 4.57, 10.967], [-6.005, 1.723, 11.115], [-7.779, -2.303, 12.65], [-3.922, 0.464, 12.614], [-3.863, 3.208, 12.698], [-0.013, 3.172, 12.737], [-1.926, 1.812, 13.969], [-5.852, -0.895, 13.949], [-1.932, 4.555, 14.057], [-5.856, 1.822, 14.125], [-3.886, 3.179, 15.55], [0.03, 0.464, 15.562], [-3.884, 0.452, 15.516], [0.036, 3.165, 15.569], [-5.837, -0.905, 16.993], [-1.949, 1.815, 16.998], [-5.849, 1.819, 17.025], [-1.933, 4.538, 17.013], [-3.892, 3.178, 18.493], [0.042, 0.446, 18.476], [-3.901, 0.459, 18.452], [0.051, 3.176, 18.457]]}, "structure_relaxed_in_r2scan": {"lattice_angstrom": [[0.0, 5.448, 0.0], [-7.864, -2.724, 0.0], [1.818, 1.54, 35.507]], "species": ["Nb", "Nb", "Nb", "Nb", "Ir", "Ir", "Ir", "Ir", "Nb", "Nb", "Nb", "N", "Nb", "Ir", "N", "N", "N", "N", "Ga", "Ga", "Ga", "Ga", "Ga", "N", "N", "N", "N", "N", "Al", "Al", "Al", "Al", "Al", "N", "N", "N", "N", "N", "Ga", "Ga", "Ga", "Ga", "Ga", "N", "N", "N", "N", "N", "Al", "Al", "Al", "Al", "Al", "N", "N", "N", "N", "N", "Ga", "Ga", "Ga", "Ga", "Ga", "N", "N", "N", "N", "N", "Al", "Al", "Al", "Al", "Al", "N", "N", "N", "N", "N", "Ga", "Ga", "Ga", "Ga", "Ga", "N", "Al", "Al", "N", "N", "Al", "N", "Al", "N", "Al", "N", "N", "N", "Nb", "Nb", "Ga", "Nb", "Nb", "Ir", "Ir", "Ir", "Ir", "Nb", "Nb", "Nb", "Nb", "Ir", "Ir", "Ir", "Ir", "Nb", "Nb", "Nb", "Nb", "Ir", "Ir", "Ir", "Ir"], "cartesian_positions_angstrom": [[-3.71, 0.347, -15.683], [-3.673, 3.084, -15.59], [-7.697, -2.444, -15.642], [-7.751, 0.288, -15.522], [-5.719, -1.021, -14.365], [-5.671, 1.694, -14.217], [-1.848, 1.652, -14.19], [-1.745, 4.33, -13.914], [-7.704, -2.157, -12.63], [-3.57, 0.109, -12.573], [-4.2, 2.893, -12.405], [-5.534, -1.046, -12.367], [-6.862, 0.431, -12.187], [-1.591, 2.558, -11.741], [-7.75, 2.654, -10.639], [-3.239, -0.025, -10.523], [-4.697, 2.724, -10.383], [-6.312, 0.073, -10.226], [-1.571, 4.44, -10.093], [-3.048, 1.817, -9.872], [-0.112, 1.808, -9.876], [-4.752, -0.908, -9.754], [-6.255, 1.887, -9.705], [-1.568, 4.526, -7.994], [-3.132, 1.811, -7.898], [-0.029, 1.798, -7.905], [-4.715, -0.911, -7.819], [-6.294, 1.844, -7.793], [-3.12, -0.009, -7.341], [-6.307, -0.005, -7.318], [-1.577, 2.737, -7.338], [-0.036, -0.006, -7.316], [-4.698, 2.722, -7.278], [-6.301, -0.006, -5.419], [-3.136, -0.0, -5.435], [-4.709, 2.718, -5.395], [-0.015, 0.001, -5.42], [-1.573, 2.732, -5.436], [-7.872, -0.908, -4.761], [-4.716, -0.904, -4.767], [-6.298, 1.815, -4.766], [-1.577, 4.538, -4.755], [-3.135, 1.811, -4.76], [-7.864, -0.908, -2.798], [-4.718, -0.908, -2.798], [-6.291, 1.816, -2.798], [-1.573, 4.54, -2.798], [-3.145, 1.816, -2.798], [-6.291, 0.0, -2.226], [-3.145, 0.0, -2.226], [-4.718, 2.724, -2.226], [0.0, 0.0, -2.226], [-1.573, 2.724, -2.226], [-6.291, 0.0, -0.334], [-3.145, 0.0, -0.334], [-4.718, 2.724, -0.334], [0.0, 0.0, -0.334], [-1.573, 2.724, -0.334], [-7.864, -0.908, 0.334], [-4.718, -0.908, 0.334], [-6.291, 1.816, 0.334], [-1.573, 4.54, 0.334], [-3.145, 1.816, 0.334], [-7.864, -0.908, 2.3], [-4.718, -0.908, 2.3], [-6.291, 1.816, 2.3], [-1.573, 4.54, 2.3], [-3.145, 1.816, 2.3], [-6.291, 0.0, 2.872], [-3.145, 0.0, 2.872], [-4.718, 2.724, 2.872], [0.0, 0.0, 2.872], [-1.573, 2.724, 2.872], [-6.292, -0.002, 4.775], [-3.145, -0.003, 4.756], [-4.72, 2.72, 4.775], [-0.002, 0.008, 4.758], [-1.567, 2.716, 4.775], [-7.858, -0.916, 5.449], [-4.71, -0.905, 5.423], [-6.31, 1.819, 5.428], [-1.568, 4.544, 5.412], [-3.145, 1.802, 5.425], [-1.567, 4.539, 7.354], [-0.037, -0.013, 8.076], [-3.101, -0.022, 8.016], [-6.326, 1.825, 7.384], [-3.15, 1.792, 7.394], [-4.739, 2.705, 7.913], [-4.701, -0.905, 7.396], [-1.597, 2.741, 7.927], [0.008, 1.818, 7.446], [-6.262, 0.025, 7.953], [-4.786, 2.677, 9.762], [-1.613, 2.874, 9.788], [-6.145, 0.045, 9.852], [-4.467, -0.91, 10.567], [-0.005, 2.011, 10.561], [-3.052, 1.864, 10.737], [-1.594, 4.66, 10.933], [-5.981, 1.791, 11.109], [-7.836, -2.233, 12.662], [-3.915, 0.522, 12.657], [-3.872, 3.247, 12.764], [-0.03, 3.258, 12.741], [-1.899, 1.859, 14.044], [-5.861, -0.839, 13.938], [-1.957, 4.603, 14.123], [-5.858, 1.881, 14.104], [-3.892, 3.221, 15.584], [0.042, 0.506, 15.548], [-3.904, 0.492, 15.516], [0.057, 3.221, 15.563], [-5.845, -0.863, 16.928], [-1.944, 1.851, 16.938], [-5.838, 1.862, 17.001], [-1.918, 4.579, 17.009], [-3.884, 3.223, 18.465], [0.057, 0.502, 18.417], [-3.912, 0.494, 18.406], [0.058, 3.221, 18.428]]}}], "notes_on_the_results": {"notes": ["in cell 3 one or more of the contact's atoms have at least four N neighbours, as in their nitride, which the mixed layer's thickness can miss; the barrier is that of this reacted interface", "in cells 1 and 3 the two interfaces together hold much more N than the semiconductor's formula gives, as the search could add and remove atoms; a real contact with less N to draw on could have another barrier", "the search could add or remove atoms at the chemical potentials given, as if from a reservoir, and the interface energy includes what that gained; had the two crystals been their only source, with pure elements left over or the alloy's proportions shifted, the same cells would give 1.92 J/m², or less if those elements reacted in turn"]}, "run_times": ["structure search with the learned potential PET-MAD, 5 runs (78 to 198 atoms): 333 to 1,105 s each on 16 vCPUs (AMD EPYC, Intel Xeon).", "r²SCAN relaxation in our DFT code, 4 runs (78 to 198 atoms): 139 to 516 s each on 16 vCPUs (AMD EPYC).", "r²SCAN single point in our DFT code (173 atoms): 523 s on 16 vCPUs (AMD EPYC).", "r²SCAN single point in our DFT code, 3 runs (78 to 198 atoms): 59 to 327 s each on 16 vCPUs (AMD EPYC)."]}